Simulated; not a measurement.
{"formula": "MgCdS2", "space_group": "R3m", "property": "electric field gradients and quadrupole couplings", "method": {"name": "r²SCAN", "program": "dft", "known_error": "In our tests on 74 crystals, 83 quadrupole couplings of various elements lay typically 10% from the measured ones, and within 25% four times in five, though small ones can be far off."}, "notes": ["The gradients are for atoms at rest. Vzz is the tensor's principal value of largest size. A coupling is the size of eQVzz/h, for the isotope's tabulated quadrupole moment Q (Stone, IAEA, INDC(NDS)-0833, 2021). A site's number counts its element's sites in the structure's order.", "The remaining notes are on the crystal's structure and ground state.", "The gap in r²SCAN is typically 20 to 30% too narrow, by our tests."], "structure": {"cell": {"a": 4.082, "c": 19.971}, "sites": [["Mg", "3a", 0, 0, 0], ["Cd", "3a", 0, 0, 0.4981], ["S", "3a", 0, 0, 0.3707], ["S", "3a", 0, 0, 0.8775]], "relaxed_in": "r²SCAN", "starting_structure": "a calculated one from the Alexandria database"}, "values": {"sites": {"Mg": {"Vzz_1e21_V_per_m2": 0.057, "asymmetry": 0.0, "Vzz_axis": "along c (towards a neighbouring S)", "isotope": "25Mg", "quadrupole_coupling_size_MHz": 0.276, "highest_NQR_line_MHz": 0.083}, "Cd": {"Vzz_1e21_V_per_m2": -0.38, "asymmetry": 0.0}, "S1": {"Vzz_1e21_V_per_m2": 3.05, "asymmetry": 0.0, "isotope": "33S", "quadrupole_coupling_size_MHz": 5.12, "highest_NQR_line_MHz": 2.56}, "S2": {"Vzz_1e21_V_per_m2": -2.48, "asymmetry": 0.0, "isotope": "33S", "quadrupole_coupling_size_MHz": 4.17, "highest_NQR_line_MHz": 2.08}}}, "ground_state": {"method": "r²SCAN", "program": "dft", "energy_above_hull_meV_per_atom": 20, "magnetic_order": "none"}, "run_times": {"this_property": ["r²SCAN single point with electric field gradients (4 atoms, 500 k-points): 6 s on 4 vCPUs (AMD EPYC)."]}}